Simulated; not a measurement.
{"formula": "Hf4Co2In5", "space_group": "P2/m", "property": "Bader charges", "method": {"name": "r²SCAN, with Bader's analysis of the density", "program": "our DFT code", "known_error": "In our tests on over 100 crystals, our DFT code's and VASP's mean charges of an element differed by 0.01 e in the median, and by about 0.3 e at most, in perchlorates, where our DFT code's match a calculation with all the electrons."}, "notes": ["Sites are numbered by element in the order of the structure's list, and are given only where an element's atoms differ by 0.05 e or more.", "A Bader charge is not an oxidation state: in a salt it's usually smaller, and in an alloy it also counts how the atoms share the space.", "Our own script averages the atoms' charges, and gives any maximum of the density on a bond between two like atoms of a non-metal or metalloid to those atoms.", "Electrons between the atoms, as in an electride, count as an atom's unless the density has a maximum there.", "The values leave out spin–orbit coupling.", "The remaining notes are on the crystal's structure and ground state.", "r²SCAN can give a metal moments that are too large, or that the real one lacks, and can choose the wrong order."], "values": {"mean_charges_e": {"Hf": 1.32, "Co": -1.37, "In": -0.5}, "charges_of_unlike_sites_e": {"Hf1": 1.37, "Hf2": 1.26, "In1": -0.48, "In2": -0.49, "In3": -0.53}, "mean_basin_volumes_Å3": {"Hf": 15.7, "Co": 16.7, "In": 24.4}}, "structure": {"cell": {"a": 7.505, "b": 3.219, "c": 9.064, "beta": 94.56}, "sites": [["Hf", "2m", 0.3016, 0, 0.5622], ["Hf", "2m", 0.3131, 0, 0.156], ["Co", "2n", 0.4235, 0.5, 0.3658], ["In", "1b", 0, 0.5, 0], ["In", "2n", 0.0385, 0.5, 0.3335], ["In", "2n", 0.3449, 0.5, 0.8598]], "relaxed_in": "r²SCAN", "starting_structure": "a calculated one, made by putting other elements into a structure from the Materials Project or the Crystallography Open Database and relaxing it with the learned potential PET-OMat"}, "ground_state": {"method": "r²SCAN", "program": "our DFT code", "energy_above_hull_meV_per_atom": 0, "magnetic_order": "antiferromagnetic"}, "run_times": {"this_property": ["Our DFT code, r²SCAN single point with Bader charges (22 atoms, 200 k-points, spin-polarised): 4.7 min on 16 vCPUs (Intel Xeon)."]}}